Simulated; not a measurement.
{"formula": "CsHF2", "space_group": "I4/mcm", "property": "band gap under pressure", "method": {"name": "r²SCAN, from cells of slightly less and more volume with the shape and atoms relaxed, at 0 K", "program": "dft", "known_error": "In our tests of r²SCAN on nine mostly stiff crystals without moments, the gap's dE/d ln V was on average 1.0 eV from the measured one and its dE/dP 7 meV per GPa, though a soft crystal's error per GPa can be many times that."}, "notes": ["The remaining notes are on the crystal's structure and ground state.", "The gap of a halide in r²SCAN is typically 25 to 35% too narrow, by our tests."], "values": {"gap_slope_with_pressure_meV_per_GPa": 72.3, "gap_slope_with_log_volume_eV": -1.66, "least_direct_gap_slope_with_log_volume_eV": -1.66, "hydrostatic_bulk_modulus_GPa": 23.0}, "structure": {"cell": {"a": 6.116, "c": 7.815}, "sites": [["Cs", "4a", 0, 0, 0.25], ["H", "4d", 0, 0.5, 0], ["F", "8h", 0.1316, 0.6316, 0]], "relaxed_in": "r²SCAN", "starting_structure": "a calculated one from the Materials Project"}, "ground_state": {"method": "r²SCAN", "program": "dft", "energy_above_hull_meV_per_atom": 0, "band_gap_eV": 7.33, "magnetic_order": "none"}, "notes_on_the_results": {"notes": ["With 2% less and more volume (steps of 0.02 in ln V), and the shape and atoms relaxed, the pressure changes by +0.49 and −0.43 GPa, which is a bulk modulus of 23.0 GPa. Each 1% of volume changes a by 0.37% and c by 0.26%.", "The r²SCAN gap changes by +31 meV when squeezed and by −35 meV when stretched, so dE/d ln V is −1.66 eV and dE/dP is 72.3 meV per GPa.", "The gap stays direct, so the least direct gap has nearly the same slope."]}, "run_times": {"this_property": ["r²SCAN relaxation in a fixed cell, 5 runs (8 atoms, 7×7×7 k-mesh): from 8 s (1 step) to 13 s (3 steps) on 4 vCPUs (AMD EPYC), summing to 51 s.", "r²SCAN single point with band energies, 3 runs (8 atoms, 75 k-points, bands at 37 k-points): 7 to 9 s each on 4 vCPUs (AMD EPYC), summing to 25 s.", "Together these used 5.1 vCPU-minutes."]}}